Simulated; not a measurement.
{"formula": "Mn(SO4)F", "space_group": "C2/c", "property": "electric field gradients and quadrupole couplings", "method": {"name": "r²SCAN+U (U = 1.7 eV on Mn)", "program": "dft", "known_error": "In our tests on 74 crystals, none a known magnet or with a U, 83 quadrupole couplings lay typically 10% from the measured ones, but small ones can be far off, and in four salts with nearly degenerate d orbitals Fe's Mössbauer splittings were mostly 1.6 to 3 times too large."}, "notes": ["The gradients are for atoms at rest. Vzz is the tensor's principal value of largest size. A coupling is the size of eQVzz/h, for the isotope's tabulated quadrupole moment Q (Stone, IAEA, INDC(NDS)-0833, 2021). A site's number counts its element's sites in the structure's order.", "The gradients are those of the magnetic state, whose order, uneven filling of the orbitals or slight distortion can give a site a gradient or an asymmetry that the structure's symmetry forbids. Where it makes a site's atoms differ, the largest is given. An NQR line leaves out the hyperfine field of that order, which would split it.", "The remaining notes are on the crystal's structure and ground state.", "In our tests on oxides, the gap in r²SCAN with a U missed measured ones by 0.5 eV on average, and was about as often too wide as too narrow.", "r²SCAN+U can choose the wrong magnetic order, or give one to a crystal that really has none."], "caution": "The crystal's structure or ground state is in some doubt; see the notes after the results.", "values": {"sites": {"Mn": {"Vzz_1e21_V_per_m2": -5.98, "asymmetry": 0.7, "Vzz_axis": "at 82° to its shortest bond (to O)", "isotope": "55Mn", "quadrupole_coupling_size_MHz": 47.7, "highest_NQR_line_MHz": 13.3}, "S": {"Vzz_1e21_V_per_m2": -1.73, "asymmetry": 0.22, "isotope": "33S", "quadrupole_coupling_size_MHz": 2.9, "highest_NQR_line_MHz": 1.46}, "O1": {"Vzz_1e21_V_per_m2": 14.8, "asymmetry": 0.42, "isotope": "17O", "quadrupole_coupling_size_MHz": 9.16, "highest_NQR_line_MHz": 2.66}, "O2": {"Vzz_1e21_V_per_m2": 13.9, "asymmetry": 0.03, "isotope": "17O", "quadrupole_coupling_size_MHz": 8.62, "highest_NQR_line_MHz": 2.59}, "F": {"Vzz_1e21_V_per_m2": 14.6, "asymmetry": 0.28}}}, "structure": {"cell": {"a": 7.156, "b": 7.35, "c": 7.096, "beta": 117.62}, "sites": [["Mn", "4c", 0.25, 0.25, 0], ["S", "4e", 0, 0.1359, 0.25], ["O", "8f", 0.1, 0.2652, 0.1608], ["O", "8f", 0.1603, 0.0266, 0.4196], ["F", "4e", 0, 0.6753, 0.25]], "relaxed_in": "r²SCAN+U (U = 1.7 eV on Mn)", "starting_structure": "a calculated one, made by putting other elements into a structure from the Materials Project or the Crystallography Open Database and relaxing it with the learned potential PET-OMat"}, "ground_state": {"method": "r²SCAN+U", "program": "dft", "energy_above_hull_meV_per_atom": 16, "magnetic_order": "antiferromagnetic"}, "notes_on_the_results": {"notes": ["By Löwdin's projections, Mn's d orbitals hold 4.89 electrons, and dxy + dx²−y² − (dxz + dyz)/2 − dz² is −0.43, with z along the axis of Vzz. These counts move charge from anions to cations, so they compare only between sites with like neighbours, and to about 0.03 electron. A positive imbalance makes Vzz more positive, but uneven p orbitals, which aren't counted, often outweigh it.", "The remaining notes are on the crystal's structure and ground state.", "The crystal lies 16 meV per atom above another structure of this formula, one built by analogy with a form of FeSO₄F, in space group P-1.", "In rougher runs, whose k-points may differ, another magnetic order has nearly the lowest one's energy, and a gap in r²SCAN+U that is about 0.4 eV wider.", "The electrons with a U may settle in several states, and this is the lowest that a search found in this cell."]}, "run_times": {"this_property": ["r²SCAN+U single point with electric field gradients (28 atoms, 256 k-points, spin-polarised): 38 s on 16 vCPUs (AMD EPYC).", "r²SCAN+U single point (28 atoms, 256 k-points, spin-polarised): 60 s on 16 vCPUs (AMD EPYC).", "Together these used 26 vCPU-minutes."]}}